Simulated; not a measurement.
{"material": "amorphous InGaZnO₄", "defect": "Ga vacancy", "method": "These results are calculated by density functional theory, in the hybrid HSE06 unless a key names another functional. The film is modelled by 6 periodic cells, with no surface, which were chosen from 8 for a low energy and a wide gap. First the learned potential PET-MAD-S 1.6 quenched them from the melt at about 60 K/ps, with springs to keep hot anions from pairing. r²SCAN then aged each by keeping whichever of over 100 local disturbances lowered it, and r²SCAN+rVV10 relaxed it to zero stress. Plain r²SCAN then relaxed its atoms once more. Each site is a random Ga atom of a cell. The film only relaxes about the defect, and isn't melted or annealed with it. The search can move the defect by a bond or more, and to another place at each charge. Our plane-wave PAW DFT code relaxed each charge at fixed volume and spin, first in r²SCAN (500 eV) from distorted starts and from the neighbouring charges' structures, and then in HSE06 (450 eV) from the best of those, at the k-point (¼, ¼, ¼), with Γ too for the band edges. Spin–orbit coupling and zero-point motion are left out. Charged cells have Kumagai and Oba's correction, and vertical levels that of Gake et al., both in our own code, with the film's dielectric constants from perturbation theory in r²SCAN, at Γ in one to three of its cells.", "known_error": "In our tests, mostly on vacancies, H and main-group guests in oxides and nitrides, a site's thermodynamic level in HSE06 moved by 0.05 eV in VASP at the same structures (root mean square), by 0.2 in a cell four times as large, and by 0.2 with 60% more starts, which moved a mean of six sites by 0.1. Most hardly moved, and a few by 1 eV or more. Those starts moved HSE06's vertical levels by 0.4 eV, and formation energies in both HSE06 and r²SCAN by 0.2, apart from two sites in Si₃N₄. Where we compared them, HSE06's gaps of such cells lay from about 1.5 eV under measured ones (SiO₂ and AlN) to about 1 over (Nb₂O₅), so whether a level near an edge is in a real film's gap isn't settled.", "check_against_measurements": "In HSE06, eleven vertical levels in amorphous oxides were 0.9 eV from measured absorption, photoemission and detrapping energies (root mean square), which misses our bar of 0.6, though an absorption also has the attraction that these leave out. The error in a change was 1.2 eV, against 2.1 for predicting none. HSE06's thermodynamic levels in two silicate glasses failed against redox potentials in melts: under 80% of pairs were in order, and changes were worse than predicting none. A melt compensates each charge and these cells don't, and the errors follow the defect's charge, by about 1 eV for each unit.", "definitions": "A level is the Fermi level at which two relaxed charges are equal in energy, whatever barrier lies between them. A vertical level keeps the atoms of its first charge, and has no attraction between electron and hole. Each method's edges are its own highest filled and lowest empty levels of the same cell with nothing added. They can be tail states, and they and the film's own traps can lie on the miscoordinated atoms that a fast quench leaves. U is the level at which a charge gains an electron less that at which it loses one. It is given only at sites where every carrier is on or beside the defect, so its mean needn't be the difference of the mean levels. A carrier counts as spread if under about half of it lies in a sphere of 15 atoms' volume. So small a cell can't hold a shallow, hydrogen-like state. A state with no unpaired electron is spin-restricted. Each method has its own state of each charge, which is the lowest that it found, except that one with a spread carrier has to be 0.7 eV lower to count, and one with a carrier trapped elsewhere 0.5 eV. Charges that weren't tried can be lower, as the film itself can trap further carriers. A bond is any contact within 0.45 Å of the covalent radii's sum that no third atom bridges at over 80°. Formation energies have the Fermi level at the method's own valence edge, and exchange atoms with α-Ga. They leave out what the glass itself gained, where undoing the defect shows a gain. An atom's spin or share is that in its Voronoi cell.", "charges_tried": ["−1", "−2", "−3"], "site": "2 of 6", "place_angstrom": [2.59, 1.94, 9.95], "bonds_of_the_Ga_that_was_there_in_r2scan": "O at 1.82, O at 1.84, O at 1.88, O at 1.93 Å", "the_host_cells_atoms_by_number_of_bonds_in_r2scan": {"Ga": {"4": 6, "5": 8, "6": 1}, "In": {"5": 10, "6": 5}, "O": {"3": 24, "4": 36}, "Zn": {"4": 9, "5": 6}}, "structure_before_relaxing_made_from_the_r2scan_host": {"lattice_angstrom": [[10.762, 0.066, 0.097], [0.063, 10.805, 0.177], [0.095, 0.18, 10.939]], "positions_angstrom": {"Ga1": [9.46, 5.18, 1.3], "Ga2": [8.39, 5.13, 3.94], "Ga3": [1.26, 4.55, 8.1], "Ga4": [6.29, 9.72, 11.12], "Ga5": [4.01, 0.73, 1.12], "Ga6": [6.74, 2.55, 2.58], "Ga7": [10.68, 6.8, 5.81], "Ga8": [8.2, 8.57, 4.91], "Ga9": [0.87, 7.82, 10.65], "Ga10": [3.27, 10.95, 4.59], "Ga11": [10.82, 9.31, 8.26], "Ga12": [5.03, 8.96, 6.16], "Ga13": [10.84, 10.17, 5.41], "Ga14": [7.65, 3.0, 7.92], "In15": [9.28, 6.02, 9.02], "In16": [0.11, 2.49, 3.29], "In17": [4.53, 4.32, 8.61], "In18": [1.58, 4.73, 0.12], "In19": [3.79, 6.86, 1.08], "In20": [5.02, 1.25, 7.4], "In21": [2.47, 7.81, 7.76], "In22": [6.45, 4.66, 0.59], "In23": [7.12, 6.26, 6.6], "In24": [5.58, 7.35, 9.18], "In25": [9.94, 1.98, 0.24], "In26": [10.5, 1.49, 8.12], "In27": [7.66, 9.73, 8.04], "In28": [9.11, 10.71, 2.88], "In29": [1.54, -0.77, 1.87], "O30": [0.79, 1.58, 9.8], "O31": [6.65, 2.2, 6.33], "O32": [8.01, 4.81, 7.81], "O33": [10.56, 5.55, 7.14], "O34": [3.7, 5.92, 4.23], "O35": [1.93, 3.27, 3.97], "O36": [2.5, 5.78, 7.56], "O37": [8.74, 2.41, 9.47], "O38": [5.19, 3.3, 3.35], "O39": [0.21, 6.23, 1.0], "O40": [3.24, 0.99, 2.78], "O41": [0.17, 4.73, 9.59], "O42": [0.91, 6.65, 4.17], "O43": [9.47, 10.35, 9.03], "O44": [1.7, 10.01, 4.28], "O45": [2.45, 6.85, 10.43], "O46": [6.78, 5.02, 4.88], "O47": [5.78, 6.3, 1.88], "O48": [5.98, 2.78, 8.81], "O49": [10.55, 3.63, 1.44], "O50": [3.52, 1.16, 5.84], "O51": [9.92, 0.97, 4.46], "O52": [4.34, 8.73, 8.19], "O53": [4.11, 3.74, 6.53], "O54": [4.89, 8.53, 10.82], "O55": [5.25, 6.01, 7.52], "O56": [10.02, 9.07, 4.0], "O57": [6.51, 7.97, 5.59], "O58": [0.98, 3.03, 7.03], "O59": [4.65, 9.75, 4.46], "O60": [8.87, 6.41, 2.65], "O61": [7.66, 8.47, 0.38], "O62": [3.41, 2.37, 0.53], "O63": [7.3, 1.08, 3.52], "O64": [8.87, 6.82, 5.34], "O65": [8.54, 0.46, 0.73], "O66": [9.07, 2.29, 6.86], "O67": [7.85, 4.05, 2.41], "O68": [2.81, 10.54, 0.41], "O69": [7.53, 7.61, 8.38], "O70": [5.66, 10.69, 1.51], "O71": [9.84, 4.11, 4.41], "O72": [6.04, 10.35, 6.89], "O73": [6.3, 2.59, 0.79], "O74": [10.92, 0.94, 1.97], "O75": [0.5, 8.24, 6.59], "O76": [1.64, 9.1, 9.21], "O77": [10.29, 7.79, 9.43], "O78": [2.63, 3.78, 9.35], "O79": [3.59, 0.92, 8.82], "O80": [8.37, 5.52, 10.86], "O81": [0.57, 10.71, 7.01], "O82": [2.87, 4.91, 1.76], "O83": [3.44, 7.96, 5.93], "O84": [5.09, 5.59, 10.27], "O85": [6.61, 10.75, 9.64], "O86": [8.71, 9.92, 6.14], "O87": [10.83, 8.96, 1.07], "O88": [7.55, 9.1, 3.23], "O89": [2.63, 8.15, 2.28], "Zn90": [9.31, 9.74, 10.92], "Zn91": [3.38, 3.04, 2.48], "Zn92": [2.5, 2.79, 5.85], "Zn93": [7.36, 7.53, 2.01], "Zn94": [2.01, 5.19, 3.55], "Zn95": [7.1, 1.61, 10.35], "Zn96": [2.75, 7.88, 4.16], "Zn97": [6.07, 10.35, 3.41], "Zn98": [5.56, 3.35, 5.28], "Zn99": [5.35, 5.39, 3.52], "Zn100": [10.04, 3.86, 6.28], "Zn101": [10.63, 7.55, 2.73], "Zn102": [8.13, 1.13, 5.47], "Zn103": [3.49, 9.87, 9.66], "Zn104": [3.84, 5.79, 6.11]}}, "gap_in_hse06_ev": 2.61, "gap_in_r2scan_ev": 1.39, "levels": [{"charges": "−1/−2", "above_valence_edge_in_hse06_ev": 2.19, "below_conduction_edge_in_hse06_ev": 0.43, "above_valence_edge_in_r2scan_ev": 0.92}, {"charges": "−2/−3", "above_valence_edge_in_hse06_ev": 1.31, "below_conduction_edge_in_hse06_ev": 1.3, "above_valence_edge_in_r2scan_ev": 0.63}, {"charges": "−1/−3", "above_valence_edge_in_hse06_ev": 1.75, "below_conduction_edge_in_hse06_ev": 0.87, "above_valence_edge_in_r2scan_ev": 0.78}], "vertical_levels": [{"from_charge": "−2", "to_charge": "−3", "above_valence_edge_in_hse06_ev": 2.8, "below_conduction_edge_in_hse06_ev": -0.18, "notes_on_hse06": ["Here it lies within the conduction band."]}], "u_by_charge_in_hse06_ev": {"−2": -0.88}, "states_in_hse06": [{"charge": "−1", "unpaired_electrons": 0, "carriers": "on or beside the defect", "lowest_of_the_charges_tried_at_fermi_levels": "below 1.75 eV", "formation_energy_in_r2scan_ev": 7.31, "correction_included_in_hse06_ev": 0.29, "new_bonds_between_anions": ["O62–O78 at 1.45 Å"], "other_minima": [{"uncorrected_energy_over_this_in_hse06_ev": 1.09, "unpaired_electrons": 2, "carriers": "some trapped elsewhere in the film"}], "unpaired_electrons_tried_in_either_method": [0, 2], "starts": {"HSE06": 3, "r²SCAN": 31}, "largest_force_ev_per_angstrom": 0.032, "relaxed_positions_of_atoms_that_moved_over_0.15_angstrom": {"Ga4": [5.88, 9.58, 10.76], "Ga5": [3.93, 0.92, 0.08], "Ga8": [8.14, 8.57, 4.69], "Ga11": [10.96, 9.19, 8.15], "Ga12": [5.07, 8.83, 5.86], "In15": [9.44, 5.95, 8.97], "In18": [1.56, 4.78, 0.29], "In19": [3.75, 6.93, 1.45], "In20": [5.25, 0.95, 7.78], "In21": [3.28, 7.72, 8.64], "In22": [6.48, 4.54, 0.72], "In24": [6.44, 7.03, 9.5], "In26": [10.36, 1.43, 8.08], "In27": [7.71, 9.61, 7.9], "In29": [1.63, -0.6, 1.96], "O30": [0.72, 1.4, 9.66], "O31": [6.58, 1.96, 6.5], "O32": [8.23, 4.73, 7.69], "O33": [10.72, 5.65, 7.09], "O34": [3.7, 6.13, 4.44], "O36": [2.8, 5.66, 8.13], "O38": [5.15, 3.21, 3.5], "O41": [0.35, 4.69, 9.57], "O43": [9.5, 10.16, 8.9], "O45": [2.56, 7.0, 10.63], "O46": [6.86, 4.89, 4.9], "O47": [5.73, 6.0, 2.04], "O50": [3.75, 1.28, 5.77], "O52": [4.98, 8.5, 9.5], "O53": [4.05, 3.87, 6.61], "O54": [5.25, 8.62, 12.32], "O55": [5.43, 6.09, 7.7], "O57": [6.49, 7.81, 5.34], "O59": [4.52, 9.65, 4.3], "O60": [8.75, 6.47, 2.53], "O61": [7.39, 8.31, -0.05], "O62": [3.54, 2.71, 0.46], "O68": [2.76, 10.4, 0.44], "O69": [7.92, 7.48, 8.12], "O70": [5.55, 10.94, 0.89], "O72": [5.79, 9.94, 7.08], "O75": [0.17, 8.42, 6.35], "O76": [1.77, 9.1, 9.08], "O77": [10.52, 7.67, 9.35], "O78": [3.09, 3.65, 10.3], "O79": [3.79, 1.06, 9.15], "O82": [2.83, 4.97, 1.94], "O83": [3.53, 7.99, 6.49], "O84": [5.29, 5.56, 10.32], "O85": [6.72, 10.78, 9.41], "O86": [8.49, 9.94, 5.97], "O88": [7.44, 9.17, 3.03], "O89": [2.27, 8.13, 2.44], "Zn90": [9.18, 9.64, 10.81], "Zn93": [7.07, 7.55, 1.85], "Zn94": [2.08, 5.19, 3.75], "Zn95": [7.18, 1.44, 10.53], "Zn96": [2.57, 8.01, 4.43], "Zn97": [5.57, 9.89, 2.67], "Zn98": [5.24, 2.84, 5.43], "Zn99": [5.31, 5.28, 3.78], "Zn101": [10.82, 7.66, 2.67], "Zn103": [2.17, 10.92, 9.59], "Zn104": [3.9, 5.9, 6.35]}}, {"charge": "−2", "unpaired_electrons": 1, "carriers": "on or beside the defect", "formation_energy_in_r2scan_ev": 8.24, "correction_included_in_hse06_ev": 0.81, "atoms_with_most_spin": [{"atom": "O62", "spin": 0.77, "from_where_the_vacancy_was_made_angstrom": 1.9, "bonds": "Ga at 1.87, Zn at 1.99 Å"}, {"atom": "O40", "spin": 0.12, "from_where_the_vacancy_was_made_angstrom": 3.8, "bonds": "Ga at 1.84, Zn at 1.99, In at 2.27 Å"}], "other_minima": [{"uncorrected_energy_over_this_in_hse06_ev": 0.11, "unpaired_electrons": 1}, {"uncorrected_energy_over_this_in_hse06_ev": 0.24, "unpaired_electrons": 1}], "unpaired_electrons_tried_in_either_method": [1], "starts": {"HSE06": 3, "r²SCAN": 19}, "largest_force_ev_per_angstrom": 0.02, "relaxed_positions_of_atoms_that_moved_over_0.15_angstrom": {"Ga3": [1.47, 4.57, 8.2], "Ga4": [5.84, 9.62, 10.71], "Ga5": [3.87, 0.92, 0.12], "Ga8": [8.16, 8.56, 4.65], "Ga11": [10.91, 9.18, 8.14], "Ga12": [5.11, 8.92, 5.78], "In15": [9.44, 5.92, 8.92], "In17": [4.69, 4.36, 8.64], "In18": [1.73, 4.7, 0.18], "In19": [3.72, 7.0, 1.42], "In20": [5.16, 0.99, 7.69], "In21": [3.26, 7.76, 8.5], "In22": [6.59, 4.59, 0.72], "In24": [6.41, 7.08, 9.45], "In26": [10.37, 1.45, 8.06], "In27": [7.7, 9.66, 7.87], "In29": [1.61, -0.62, 1.98], "O30": [0.7, 1.38, 9.65], "O31": [6.63, 1.98, 6.45], "O34": [3.71, 6.15, 4.36], "O36": [2.39, 6.07, 7.63], "O38": [5.15, 3.23, 3.5], "O40": [3.04, 0.96, 2.75], "O43": [9.48, 10.19, 8.89], "O44": [1.73, 10.0, 4.44], "O45": [2.6, 7.02, 10.56], "O47": [5.78, 6.05, 2.0], "O50": [3.67, 1.21, 5.91], "O52": [4.93, 8.53, 9.47], "O53": [4.13, 3.95, 6.55], "O54": [5.23, 8.66, 12.29], "O55": [5.28, 6.23, 7.65], "O56": [9.96, 9.11, 3.86], "O57": [6.48, 7.84, 5.28], "O59": [4.59, 9.81, 4.25], "O60": [8.81, 6.42, 2.51], "O61": [7.36, 8.33, -0.08], "O62": [3.04, 2.46, 0.75], "O64": [8.8, 6.77, 5.16], "O68": [2.76, 10.33, 0.47], "O69": [7.88, 7.55, 8.07], "O70": [5.53, 10.97, 0.88], "O72": [5.81, 9.99, 7.04], "O75": [0.09, 8.39, 6.35], "O76": [1.74, 9.11, 9.04], "O77": [10.44, 7.7, 9.37], "O78": [2.84, 4.06, 9.46], "O79": [3.79, 1.04, 9.19], "O82": [2.91, 5.02, 1.87], "O83": [3.51, 8.18, 6.33], "O84": [5.4, 5.53, 10.27], "O85": [6.68, 10.8, 9.39], "O86": [8.49, 9.96, 5.92], "O88": [7.46, 9.14, 2.98], "O89": [2.25, 8.13, 2.49], "Zn90": [9.18, 9.63, 10.79], "Zn91": [3.4, 2.92, 2.66], "Zn93": [7.09, 7.57, 1.79], "Zn95": [7.13, 1.47, 10.49], "Zn96": [2.5, 8.02, 4.5], "Zn97": [5.61, 9.93, 2.63], "Zn98": [5.54, 3.18, 5.44], "Zn99": [5.31, 5.34, 3.7], "Zn100": [10.2, 3.85, 6.22], "Zn101": [10.84, 7.64, 2.67], "Zn103": [2.16, 10.9, 9.61], "Zn104": [3.77, 5.96, 6.26]}}, {"charge": "−3", "unpaired_electrons": 0, "lowest_of_the_charges_tried_at_fermi_levels": "above 1.75 eV", "formation_energy_in_r2scan_ev": 8.87, "correction_included_in_hse06_ev": 1.61, "unpaired_electrons_tried_in_either_method": [0], "starts": {"HSE06": 2, "r²SCAN": 12}, "largest_force_ev_per_angstrom": 0.026, "relaxed_positions_of_atoms_that_moved_over_0.15_angstrom": {"Ga1": [9.62, 5.21, 1.24], "Ga3": [1.44, 4.65, 8.15], "Ga4": [5.73, 9.7, 10.72], "Ga5": [3.76, 1.14, 0.14], "Ga8": [8.15, 8.57, 4.66], "Ga10": [3.22, 10.98, 4.77], "Ga11": [10.88, 9.18, 8.18], "Ga12": [5.12, 8.93, 5.8], "In15": [9.43, 5.87, 8.96], "In17": [4.75, 4.38, 8.61], "In18": [1.9, 4.48, 0.17], "In19": [3.65, 7.08, 1.37], "In20": [5.12, 1.01, 7.71], "In21": [3.19, 7.79, 8.48], "In22": [6.61, 4.64, 0.74], "In24": [6.36, 7.16, 9.45], "In27": [7.69, 9.69, 7.89], "In29": [1.64, -0.59, 2.06], "O30": [0.71, 1.39, 9.67], "O31": [6.61, 2.0, 6.45], "O32": [7.85, 4.83, 7.92], "O34": [3.71, 6.2, 4.37], "O36": [2.26, 6.18, 7.49], "O38": [5.14, 3.24, 3.49], "O39": [0.42, 6.11, 0.99], "O40": [2.93, 0.93, 2.96], "O41": [0.31, 4.67, 9.62], "O43": [9.45, 10.18, 8.93], "O44": [1.69, 9.91, 4.55], "O45": [2.6, 7.05, 10.5], "O47": [5.83, 6.11, 2.01], "O50": [3.61, 1.18, 6.03], "O52": [4.86, 8.59, 9.47], "O53": [4.16, 3.97, 6.51], "O54": [5.16, 8.73, 12.3], "O55": [5.25, 6.27, 7.65], "O56": [9.91, 9.11, 3.88], "O57": [6.49, 7.85, 5.3], "O59": [4.6, 9.83, 4.29], "O61": [7.29, 8.37, -0.07], "O62": [3.05, 2.68, 0.77], "O64": [8.79, 6.77, 5.17], "O68": [2.73, 10.46, 0.53], "O69": [7.84, 7.57, 8.09], "O70": [5.42, 11.06, 0.9], "O72": [5.81, 10.02, 7.05], "O75": [0.0, 8.39, 6.4], "O76": [1.71, 9.15, 9.03], "O77": [10.44, 7.65, 9.36], "O78": [2.86, 4.18, 9.27], "O79": [3.76, 1.09, 9.21], "O82": [2.95, 5.16, 1.87], "O83": [3.52, 8.23, 6.34], "O84": [5.44, 5.55, 10.26], "O85": [6.64, 10.82, 9.41], "O86": [8.48, 9.98, 5.93], "O87": [10.67, 8.88, 0.94], "O88": [7.42, 9.17, 3.0], "O89": [2.19, 8.17, 2.5], "Zn90": [9.14, 9.59, 10.82], "Zn91": [3.38, 2.81, 2.66], "Zn92": [2.61, 2.84, 5.96], "Zn93": [7.04, 7.64, 1.8], "Zn95": [7.1, 1.48, 10.5], "Zn96": [2.47, 8.0, 4.52], "Zn97": [5.54, 10.01, 2.64], "Zn98": [5.59, 3.24, 5.42], "Zn99": [5.27, 5.36, 3.66], "Zn100": [10.21, 3.84, 6.18], "Zn101": [10.79, 7.61, 2.67], "Zn103": [2.17, 10.89, 9.65], "Zn104": [3.75, 5.98, 6.26]}}]}